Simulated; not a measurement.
{"formula": "La3Cu2Si3", "space_group": "Cmcm", "property": "plasma frequency and Fermi velocity", "method": {"name": "r²SCAN", "program": "The DFT code and BoltzTraP2 26.3.1", "known_error": "In our tests on 28 metals, its plasma frequencies missed the measured ones by 13% in the median and were mostly too high, most of all in the magnets Fe and FeSn, at 1.7 and 2.6 times the measured."}, "notes": ["BoltzTraP2 interpolated the bands from 1930 irreducible k-points. The sums over the Fermi surface are at 300 K, without spin–orbit coupling. The plasma frequency is Drude's, unscreened. All electrons are taken to have one mean free path λ, which isn't calculated. Correlations that make electrons heavier are left out."], "structure": {"cell": {"a": 4.22, "b": 11.069, "c": 15.458}, "sites": [["La", "4c", 0, 0.0613, 0.25], ["La", "8f", 0, 0.3534, 0.0952], ["Cu", "8f", 0, 0.3581, 0.6156], ["Si", "4c", 0, 0.7719, 0.25], ["Si", "8f", 0, 0.0766, 0.0539]], "relaxed_in": "r²SCAN", "starting_structure": "a calculated one from the Alexandria database"}, "values": {"plasma_frequency_eV": 1.96, "rms_fermi_velocity_1e5_m_per_s": 2.0, "resistivity_times_mean_free_path_1e-16_ohm_m2": 27.8, "lowest_plasma_frequency_eV": 1.44, "highest_plasma_frequency_eV": 2.25, "resistivity_times_mean_free_path_along_best_axis_1e-16_ohm_m2": 21.5, "resistivity_times_mean_free_path_along_worst_axis_1e-16_ohm_m2": 45.8}, "ground_state": {"method": "r²SCAN", "program": "dft", "energy_above_hull_meV_per_atom": 47, "magnetic_order": "none"}, "notes_on_the_results": {"notes": ["The plasma frequency is 2.25 eV along c, 2.10 along a and 1.44 along b, with a root mean square of 1.96. On their own k-mesh, these sums have 0.83 states per eV and atom at the Fermi level.", "The resistivity times λ is 21.5 × 10⁻¹⁶ Ω m² along c, 25.2 along a and 45.8 along b, with a harmonic mean of 27.8."]}, "run_times": {"this_property": ["r²SCAN single point with band energies, 10 runs (16 atoms, 180 k-points): from 18 s (bands at 54 k-points) to 85 s (bands at 965 k-points) on 16 vCPUs (AMD EPYC), summing to 8.7 min.", "BoltzTraP2, band interpolation and Boltzmann transport, 5 runs (16 atoms, 8 bands): from 2 s (54 irreducible k-points) to 18 s (1,930 irreducible k-points) on 4 vCPUs (Intel Xeon), summing to 29 s.", "Together these used 2.3 vCPU-hours."]}}